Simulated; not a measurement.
{"material": "ScNiSi on AlGaN₂(0001)", "family": "contacts to nitride semiconductors", "design": {"semiconductor": "AlGaN2", "face": "(0001)", "contact": "ScNiSi"}, "name": "ScNiSi on AlGaN₂(0001)", "semiconductor": "AlGaN2", "semiconductor_face": "(0001)", "contact": "ScNiSi", "contact_structure": "relaxed from COD 1523283", "contact_space_group": "Pnma", "spin": "none, so any magnetic order is left out", "terminating_element": null, "segregated_element": null, "method": "Periodic cells of alternating semiconductor and contact, each with two interfaces and its own orientation of the contact, which takes the strain. The learned potential PET-MAD chose each cell's endings and arrangement. Our DFT code then relaxed all but the semiconductor's middle in r²SCAN (PAW, 480 eV). A barrier joins r²SCAN's Fermi level to the bulk's HSE06 band edges through the electrostatic potential in that middle, with spin–orbit coupling in the valence edge. It is the named face's, and the interface energy is the mean of that face's and the opposite one's. The interface energy is against the bulk semiconductor and the strained contact, whose strain energy is the learned potential's, at the chemical potentials given, which are in the middle of any range that is left free, and against the pure element for any added atoms. That with no reservoir has each cell at the potentials that favour it least, of those that the two crystals allow with the difference between the two mixed elements held as given. A relaxation has settled once its forces are under 0.12 eV/Å and the next step promises under 0.03 eV, or once they are under 0.35 eV/Å and two steps have gained under 0.03 eV.", "check_against_measurements": {"summary": "This method failed its comparison with measurements on such contacts. Against published electron barriers of 13 contacts on GaN and AlN, it was 1.16 eV off (root mean square), though studies of n-type and p-type layers differ by more than that among themselves. Within one study, the difference between two contacts was 1.00 eV off, which is worse than the 0.42 eV of predicting none. AlGaN₂, BN, most compounds and interface energies are unchecked. That comparison came before the search was made to favour stoichiometric faces, and a rerun of most of its cases was still worse than predicting none. The calculated gaps of GaN and AlN are 3.15 and 5.61 eV, against a measured 3.43 (Liu et al., MRS Proceedings) and 6.02 (Physical Review B 82, 075208, 2010). So these values are this method's, and aren't known to be a real contact's.", "properties": {}}, "notes": ["with one cell, the barrier is that of the arrangement found, and another search could give a different one", "across this face the ordered alloy is a stack of pure planes, and each face is tried with only three of its four endings, so which parent compound's layer the contact meets, and a surplus of up to a plane, needn't be a preference", "on this polar face the barrier is rough, as the potential's slope in the semiconductor's middle is followed in a straight line to the face", "every interface is clean and at 0 K; the search lets the outer 3 to 4 Å of each crystal mix, which for a reactive metal can take up most or all of the contact, as that may be only 11 Å thick", "the search is short and can miss the lowest arrangement, and the barriers have no image lowering or band bending", "the k-mesh is shifted to leave out the zone's centre, so states at a band's very edge aren't sampled; a negative barrier means that the Fermi level lies in the band, and its size is rough", "VASP supplied the band edges' small steps from the k-mesh to the true extrema, and the spin–orbit shift", "the two mixed elements' chemical potentials differ as the energies of formation of AlN and GaN do, or as nearly as the contact allows", "in choosing the cells, any more or less N than a stoichiometric face has was priced at whichever end of the semiconductor's range of chemical potentials favours it least", "AlGaN₂ is an ordered crystal, which stands for the alloy with equal parts", "the search could add or remove outer atoms, so the element that meets the contact needn't be the one that usually ends this face"], "electron_barrier_eV": 1.5, "hole_barrier_eV": 2.68, "hse06_band_gap_eV": 4.18, "interface_energy_J_per_m2": 0.43, "interface_energy_with_no_reservoir_J_per_m2": 1.92, "values_are": "means over the cells", "cells_without_a_result": 0, "barrier_standard_error_eV": 0.27, "barrier_standard_error_is": "from the 0.27 eV by which such a contact's cells usually scatter", "chemical_potentials_against_the_elements_eV": {"Al": -2.6, "Ga": -0.65, "N": -0.65, "Sc": -0.92, "Ni": -0.92, "Si": -0.92}, "cells": [{"contact_face": "(100)", "contact_strains_percent": [4.3, 4.3], "area_angstrom2": 60.0, "formula": "Al28Ga31N62Ni16Sc21Si16", "electron_barrier_eV": 1.5, "hole_barrier_eV": 2.68, "interface_energy_J_per_m2": 0.43, "rough_electron_barrier_at_the_opposite_face_eV": 1.38, "k_mesh": [4, 4, 1], "largest_force_eV_per_angstrom": 0.127, "relaxation_settled": true, "thickest_mixed_layer_angstrom": 0.8, "contact_atoms": 53, "contact_atoms_over_3.6_angstrom_from_the_semiconductors": 35, "structure_from_the_learned_potential": {"lattice_angstrom": [[-1.573, 8.172, 0.0], [-6.291, -5.448, 0.0], [3.366, 0.535, 36.411]], "species": ["Sc", "Sc", "Sc", "Sc", "Ni", "Ni", "Si", "Si", "Ni", "Ni", "Si", "Si", "Sc", "Sc", "Sc", "Sc", "N", "N", "N", "N", "N", "N", "N", "Sc", "Ga", "Ga", "Ga", "Ga", "Ga", "Ga", "N", "N", "N", "N", "N", "N", "N", "Al", "Al", "Al", "Al", "Al", "Al", "Al", "N", "N", "N", "N", "N", "N", "N", "Ga", "Ga", "Ga", "Ga", "Ga", "Ga", "Ga", "N", "N", "N", "N", "N", "N", "N", "Al", "Al", "Al", "Al", "Al", "Al", "Al", "N", "N", "N", "N", "N", "N", "N", "Ga", "Ga", "Ga", "Ga", "Ga", "Ga", "Ga", "N", "N", "N", "N", "N", "N", "N", "Al", "Al", "Al", "Al", "Al", "Al", "Al", "N", "N", "N", "N", "N", "N", "N", "Ga", "Ga", "Ga", "Ga", "Ga", "Ga", "Ga", "Al", "Al", "N", "Al", "N", "N", "N", "N", "N", "N", "Al", "Al", "Al", "Al", "Ga", "Ga", "Ga", "N", "N", "N", "N", "N", "Ga", "N", "Sc", "Sc", "Sc", "Sc", "Si", "Ni", "Si", "Ni", "Ni", "Si", "Ni", "Si", "Sc", "Sc", "Sc", "Sc", "Ni", "Ni", "Si", "Si", "Si", "Si", "Ni", "Ni", "Sc", "Sc", "Sc", "Sc", "Ni", "Ni", "Si", "Si", "Si", "Si", "Ni", "Ni"], "cartesian_positions_angstrom": [[-4.446, -2.505, -15.636], [-5.27, 1.609, -15.546], [-2.586, 4.232, -15.574], [-1.765, 0.166, -15.516], [-1.547, 6.522, -14.348], [-0.708, 2.475, -14.294], [-7.042, 3.357, -14.239], [-6.27, -0.712, -14.232], [-3.911, -0.326, -14.037], [-4.688, 3.891, -13.951], [-3.117, 2.034, -13.955], [-3.833, 6.134, -13.9], [-4.729, -2.561, -12.621], [-2.359, 4.14, -12.335], [-1.472, 0.88, -12.112], [-4.94, 1.089, -12.009], [-3.233, 0.139, -10.784], [-1.56, 2.7, -10.685], [-3.079, 5.179, -10.649], [-0.121, 0.072, -10.605], [-6.271, 0.042, -10.587], [-4.807, 2.63, -10.545], [-4.682, -2.692, -10.525], [-1.691, -1.069, -9.944], [-4.719, 4.441, -9.939], [-4.712, -0.873, -9.869], [-6.264, -3.598, -9.85], [-3.161, 1.87, -9.834], [-6.448, 1.866, -9.835], [-1.47, 4.509, -9.808], [-4.712, 4.53, -7.95], [-4.702, -0.891, -7.924], [-6.291, -3.623, -7.911], [-3.137, 1.82, -7.904], [-6.326, 1.825, -7.897], [-1.55, 4.528, -7.89], [-1.589, -0.93, -7.859], [-4.702, -2.724, -7.339], [-4.732, 2.728, -7.329], [-0.03, -0.001, -7.3], [-6.279, 0.012, -7.306], [-3.152, 5.43, -7.301], [-1.564, 2.718, -7.294], [-3.136, -0.001, -7.292], [-4.715, -2.721, -5.452], [-6.289, 0.001, -5.433], [-3.152, 0.006, -5.42], [-4.722, 2.724, -5.447], [-0.002, 0.006, -5.424], [-1.573, 2.722, -5.426], [-3.146, 5.437, -5.426], [-6.285, -3.629, -4.752], [-1.571, 4.54, -4.749], [-4.719, -0.91, -4.751], [-6.292, 1.82, -4.754], [-1.574, -0.91, -4.756], [-3.151, 1.82, -4.749], [-4.722, 4.537, -4.754], [-6.291, -3.632, -2.798], [-1.573, 4.54, -2.798], [-4.718, -0.908, -2.798], [-6.291, 1.816, -2.798], [-1.573, -0.908, -2.798], [-3.145, 1.816, -2.798], [-4.718, 4.54, -2.798], [-4.718, -2.724, -2.226], [-6.291, 0.0, -2.226], [-3.145, 0.0, -2.226], [-4.718, 2.724, -2.226], [0.0, 0.0, -2.226], [-1.573, 2.724, -2.226], [-3.145, 5.448, -2.226], [-4.718, -2.724, -0.334], [-6.291, 0.0, -0.334], [-3.145, 0.0, -0.334], [-4.718, 2.724, -0.334], [0.0, 0.0, -0.334], [-1.573, 2.724, -0.334], [-3.145, 5.448, -0.334], [-6.291, -3.632, 0.334], [-1.573, 4.54, 0.334], [-4.718, -0.908, 0.334], [-6.291, 1.816, 0.334], [-1.573, -0.908, 0.334], [-3.145, 1.816, 0.334], [-4.718, 4.54, 0.334], [-6.291, -3.632, 2.3], [-1.573, 4.54, 2.3], [-4.718, -0.908, 2.3], [-6.291, 1.816, 2.3], [-1.573, -0.908, 2.3], [-3.145, 1.816, 2.3], [-4.718, 4.54, 2.3], [-4.718, -2.724, 2.872], [-6.291, 0.0, 2.872], [-3.145, 0.0, 2.872], [-4.718, 2.724, 2.872], [0.0, 0.0, 2.872], [-1.573, 2.724, 2.872], [-3.145, 5.448, 2.872], [-4.713, -2.72, 4.788], [-6.28, -0.001, 4.77], [-3.151, 0.005, 4.765], [-4.716, 2.73, 4.788], [-0.002, -0.002, 4.768], [-1.584, 2.711, 4.77], [-3.152, 5.455, 4.794], [-6.295, -3.635, 5.407], [-1.564, 4.53, 5.379], [-4.704, -0.9, 5.427], [-6.294, 1.819, 5.404], [-1.584, -0.884, 5.426], [-3.154, 1.804, 5.445], [-4.72, 4.539, 5.435], [-6.282, -0.01, 7.882], [-4.782, -2.697, 7.943], [-1.541, 4.523, 7.345], [-4.722, 2.677, 7.993], [-3.167, 1.788, 7.427], [-4.706, -0.898, 7.417], [-1.586, -0.869, 7.394], [-6.293, 1.814, 7.388], [-6.3, -3.635, 7.366], [-4.711, 4.547, 7.506], [-3.062, 5.495, 7.86], [-1.588, 2.701, 7.926], [-0.003, 0.014, 7.958], [-3.152, -0.009, 8.11], [-4.627, 4.68, 9.931], [-6.387, 1.348, 10.279], [-6.368, -3.641, 10.556], [-2.979, 5.472, 9.739], [-1.571, 2.702, 9.789], [-7.796, 2.693, 9.839], [-3.207, -0.038, 10.033], [-4.783, 2.756, 9.946], [-1.481, 4.505, 10.446], [-4.776, -2.707, 9.862], [-1.514, -0.964, 10.872], [-3.116, 1.848, 10.914], [-4.8, -0.96, 11.084], [-5.877, 3.399, 11.853], [-1.248, 4.353, 12.84], [-6.741, 1.231, 12.828], [-0.524, 0.374, 13.071], [-2.836, -0.161, 13.441], [-5.94, -2.927, 12.998], [-4.437, 1.603, 13.414], [-3.659, 3.862, 13.402], [-3.58, -2.436, 13.268], [-1.821, 2.22, 14.577], [-2.538, 6.192, 14.51], [-5.434, -0.696, 14.589], [-6.196, 3.421, 14.765], [-4.349, 1.648, 15.862], [-3.544, -2.401, 15.781], [-3.552, 3.938, 15.906], [-2.736, -0.146, 15.897], [-6.705, 1.186, 16.453], [-5.92, -2.865, 16.415], [-1.206, 4.378, 16.604], [-0.401, 0.3, 16.619], [-3.133, 6.142, 17.691], [-2.344, 2.029, 17.723], [-4.903, -0.574, 17.741], [-5.705, 3.524, 17.784], [-6.849, 1.172, 18.894], [-6.076, -2.901, 18.849], [-1.365, 4.345, 19.021], [-0.565, 0.276, 19.063], [-4.508, 1.634, 19.583], [-3.716, -2.45, 19.58], [-3.71, 3.907, 19.649], [-2.927, -0.182, 19.683]]}, "structure_relaxed_in_r2scan": {"lattice_angstrom": [[-1.573, 8.172, 0.0], [-6.291, -5.448, 0.0], [3.281, 0.397, 36.39]], "species": ["Sc", "Sc", "Sc", "Sc", "Ni", "Ni", "Si", "Si", "Ni", "Ni", "Si", "Si", "Sc", "Sc", "Sc", "Sc", "N", "N", "N", "N", "N", "N", "N", "Sc", "Ga", "Ga", "Ga", "Ga", "Ga", "Ga", "N", "N", "N", "N", "N", "N", "N", "Al", "Al", "Al", "Al", "Al", "Al", "Al", "N", "N", "N", "N", "N", "N", "N", "Ga", "Ga", "Ga", "Ga", "Ga", "Ga", "Ga", "N", "N", "N", "N", "N", "N", "N", "Al", "Al", "Al", "Al", "Al", "Al", "Al", "N", "N", "N", "N", "N", "N", "N", "Ga", "Ga", "Ga", "Ga", "Ga", "Ga", "Ga", "N", "N", "N", "N", "N", "N", "N", "Al", "Al", "Al", "Al", "Al", "Al", "Al", "N", "N", "N", "N", "N", "N", "N", "Ga", "Ga", "Ga", "Ga", "Ga", "Ga", "Ga", "Al", "Al", "N", "Al", "N", "N", "N", "N", "N", "N", "Al", "Al", "Al", "Al", "Ga", "Ga", "Ga", "N", "N", "N", "N", "N", "Ga", "N", "Sc", "Sc", "Sc", "Sc", "Si", "Ni", "Si", "Ni", "Ni", "Si", "Ni", "Si", "Sc", "Sc", "Sc", "Sc", "Ni", "Ni", "Si", "Si", "Si", "Si", "Ni", "Ni", "Sc", "Sc", "Sc", "Sc", "Ni", "Ni", "Si", "Si", "Si", "Si", "Ni", "Ni"], "cartesian_positions_angstrom": [[-4.42, -2.502, -15.648], [-5.261, 1.614, -15.539], [-2.538, 4.255, -15.561], [-1.723, 0.172, -15.513], [-1.506, 6.558, -14.418], [-0.703, 2.49, -14.302], [-7.012, 3.372, -14.209], [-6.234, -0.703, -14.215], [-3.878, -0.298, -14.021], [-4.655, 3.896, -13.936], [-3.104, 2.059, -13.907], [-3.797, 6.163, -13.885], [-4.68, -2.558, -12.635], [-2.339, 4.188, -12.335], [-1.452, 0.848, -12.178], [-4.928, 1.114, -12.037], [-3.235, 0.152, -10.76], [-1.555, 2.709, -10.648], [-3.065, 5.179, -10.593], [-0.121, 0.074, -10.575], [-6.278, 0.051, -10.564], [-4.812, 2.636, -10.512], [-4.676, -2.682, -10.52], [-1.697, -1.058, -9.963], [-4.717, 4.448, -9.941], [-4.715, -0.858, -9.881], [-6.265, -3.592, -9.865], [-3.15, 1.88, -9.848], [-6.45, 1.864, -9.837], [-1.461, 4.502, -9.791], [-4.714, 4.53, -7.926], [-4.703, -0.889, -7.91], [-6.289, -3.621, -7.899], [-3.136, 1.821, -7.89], [-6.325, 1.823, -7.879], [-1.546, 4.526, -7.863], [-1.59, -0.928, -7.858], [-4.702, -2.722, -7.343], [-4.731, 2.727, -7.337], [-0.029, 0.002, -7.313], [-6.278, 0.011, -7.308], [-3.151, 5.431, -7.311], [-1.563, 2.716, -7.297], [-3.137, 0.002, -7.302], [-4.714, -2.721, -5.44], [-6.286, 0.002, -5.419], [-3.149, 0.004, -5.414], [-4.72, 2.723, -5.436], [-0.003, 0.006, -5.418], [-1.571, 2.721, -5.413], [-3.144, 5.438, -5.418], [-6.284, -3.63, -4.759], [-1.569, 4.539, -4.757], [-4.717, -0.91, -4.757], [-6.292, 1.82, -4.762], [-1.574, -0.911, -4.763], [-3.15, 1.819, -4.757], [-4.72, 4.537, -4.763], [-6.291, -3.632, -2.798], [-1.573, 4.54, -2.798], [-4.718, -0.908, -2.798], [-6.291, 1.816, -2.798], [-1.573, -0.908, -2.798], [-3.145, 1.816, -2.798], [-4.718, 4.54, -2.798], [-4.718, -2.724, -2.226], [-6.291, 0.0, -2.226], [-3.145, 0.0, -2.226], [-4.718, 2.724, -2.226], [0.0, 0.0, -2.226], [-1.573, 2.724, -2.226], [-3.145, 5.448, -2.226], [-4.718, -2.724, -0.334], [-6.291, 0.0, -0.334], [-3.145, 0.0, -0.334], [-4.718, 2.724, -0.334], [0.0, 0.0, -0.334], [-1.573, 2.724, -0.334], [-3.145, 5.448, -0.334], [-6.291, -3.632, 0.334], [-1.573, 4.54, 0.334], [-4.718, -0.908, 0.334], [-6.291, 1.816, 0.334], [-1.573, -0.908, 0.334], [-3.145, 1.816, 0.334], [-4.718, 4.54, 0.334], [-6.291, -3.632, 2.3], [-1.573, 4.54, 2.3], [-4.718, -0.908, 2.3], [-6.291, 1.816, 2.3], [-1.573, -0.908, 2.3], [-3.145, 1.816, 2.3], [-4.718, 4.54, 2.3], [-4.718, -2.724, 2.872], [-6.291, 0.0, 2.872], [-3.145, 0.0, 2.872], [-4.718, 2.724, 2.872], [0.0, 0.0, 2.872], [-1.573, 2.724, 2.872], [-3.145, 5.448, 2.872], [-4.714, -2.724, 4.764], [-6.281, -0.004, 4.765], [-3.149, 0.001, 4.762], [-4.712, 2.728, 4.76], [-0.004, -0.003, 4.762], [-1.583, 2.709, 4.766], [-3.152, 5.456, 4.77], [-6.286, -3.633, 5.423], [-1.574, 4.532, 5.39], [-4.703, -0.914, 5.437], [-6.285, 1.825, 5.404], [-1.584, -0.893, 5.444], [-3.161, 1.803, 5.456], [-4.721, 4.536, 5.441], [-6.289, -0.002, 7.843], [-4.724, -2.724, 8.002], [-1.561, 4.526, 7.345], [-4.722, 2.734, 8.035], [-3.174, 1.799, 7.42], [-4.712, -0.911, 7.412], [-1.586, -0.882, 7.405], [-6.28, 1.826, 7.362], [-6.281, -3.632, 7.372], [-4.714, 4.544, 7.402], [-3.12, 5.461, 7.906], [-1.58, 2.696, 7.927], [0.009, 0.009, 7.962], [-3.164, -0.005, 8.109], [-4.564, 4.704, 10.446], [-6.377, 1.249, 10.217], [-6.344, -3.626, 10.57], [-3.002, 5.435, 9.758], [-1.565, 2.671, 9.774], [-7.74, 2.682, 9.823], [-3.215, -0.042, 10.018], [-4.799, 2.757, 9.948], [-1.543, 4.441, 10.508], [-4.718, -2.712, 9.889], [-1.481, -0.93, 10.796], [-3.153, 1.84, 10.894], [-4.798, -0.993, 11.134], [-6.007, 3.195, 11.824], [-1.267, 4.202, 12.85], [-6.804, 1.066, 12.797], [-0.575, 0.219, 13.091], [-2.913, -0.332, 13.478], [-5.997, -3.078, 12.989], [-4.514, 1.453, 13.382], [-3.697, 3.744, 13.249], [-3.647, -2.607, 13.223], [-1.926, 2.06, 14.527], [-2.609, 6.055, 14.492], [-5.487, -0.853, 14.584], [-6.247, 3.284, 14.769], [-4.433, 1.49, 15.836], [-3.629, -2.541, 15.76], [-3.624, 3.79, 15.805], [-2.818, -0.288, 15.882], [-6.787, 1.04, 16.454], [-6.016, -3.022, 16.404], [-1.304, 4.221, 16.558], [-0.481, 0.136, 16.607], [-3.179, 5.992, 17.656], [-2.376, 1.9, 17.671], [-4.998, -0.73, 17.742], [-5.78, 3.386, 17.765], [-6.895, 1.047, 18.885], [-6.106, -3.041, 18.851], [-1.405, 4.205, 18.996], [-0.62, 0.131, 19.042], [-4.544, 1.488, 19.538], [-3.763, -2.591, 19.569], [-3.764, 3.755, 19.639], [-2.976, -0.32, 19.695]]}}], "notes_on_the_results": {"notes": ["the search could add or remove atoms at the chemical potentials given, as if from a reservoir, and the interface energy includes what that gained; had the two crystals been their only source, with pure elements left over or the alloy's proportions shifted, the same cells would give 1.92 J/m², or less if those elements reacted in turn"]}, "run_times": ["structure search with the learned potential PET-MAD (174 atoms): 654 s on 16 vCPUs (Intel Xeon).", "r²SCAN relaxation in our DFT code (174 atoms): 338 s on 16 vCPUs (AMD EPYC).", "r²SCAN single point in our DFT code (174 atoms): 842 s on 16 vCPUs (AMD EPYC)."]}